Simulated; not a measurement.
{"formula": "In2BiTe", "space_group": "R-3m", "property": "relaxed structure and formation energy", "method": {"name": "r²SCAN+rVV10", "program": "dft", "known_error": "On compounds with a large volume per atom in our tests, it missed measured formation enthalpies by 0.06 eV per atom and volumes by 1.7% on average. Its competing phases and elements may have used one too. Put on one zero, their energies agreed within 0.13 meV per atom in nine of ten, but about one magnetic run in fifty ended in another state."}, "notes": ["A learned potential took the relaxation's first steps, and DFT finished it. No distortion of lower symmetry was looked for, except any that an order of spins or orbitals brings, so the crystal may be unstable against one.", "The values with spin–orbit coupling rest on a further run, with no atom moved. All the others leave it out.", "The hull is built from a list of measured and predicted phases of these elements, in the same method. Most of those were relaxed by a learned potential and then loosely by DFT, which in a few left the potential's cell as it was.", "Without spin–orbit coupling, which lowers free atoms of Tl, Pb, Bi and Po, the cohesive energy is too high.", "The states at the Fermi level are averaged over about 0.1 eV.", "The formation energy is relative to fcc In, rhombohedral Bi and trigonal Te.", "Our list of phases has no other structure of this formula, so none was compared."], "values": {"formation_energy_eV_per_atom": -0.191, "energy_above_hull_meV_per_atom": 48, "cohesive_energy_eV_per_atom": 2.78, "band_gap_eV": 0.0, "states_at_fermi_level_per_eV_per_atom": 0.35, "unenhanced_sommerfeld_coefficient_mJ_per_K2_per_mol_of_atoms": 0.83, "density_g_per_cm3": 7.9, "volume_Å3_per_atom": 29.77, "magnetic_order": "none", "formation_energy_with_spin_orbit_eV_per_atom": -0.2, "band_gap_with_spin_orbit_eV": 0.0, "states_at_fermi_level_with_spin_orbit_per_eV_per_atom": 0.37, "dimensions_of_bonding": 3, "is_polar": false, "nearest_neighbours_Å": {"In–Bi": 3.08, "In–Te": 3.12}, "neighbours": {"In": "3 Bi at 3.08 Å and 3 Te at 3.12 Å", "Bi": "6 In at 3.08 Å [octahedron]", "Te": "6 In at 3.12 Å [TeIn₆ octahedron]"}, "lowest_mixture_of_other_formulas": [{"formula": "InBi", "space_group": "F-43m", "share_of_atoms": 0.5, "formation_energy_eV_per_atom": -0.04, "structure_is_from": "the Materials Project"}, {"formula": "InTe", "space_group": "R3m", "share_of_atoms": 0.5, "formation_energy_eV_per_atom": -0.439, "structure_is_by_analogy": true}], "energy_above_that_mixture_meV_per_atom": 48}, "structure": {"cell": {"a": 4.355, "c": 21.745}, "sites": [["In", "6c", 0, 0, 0.2514], ["Bi", "3a", 0, 0, 0], ["Te", "3b", 0, 0, 0.5]], "relaxed_in": "r²SCAN+rVV10", "before_relaxation": {"source": "a calculated one from the Alexandria database", "space_group": "R-3m", "cell": {"a": 4.383, "c": 22.466}, "sites": [["In", "6c", 0, 0, 0.2499], ["Bi", "3a", 0, 0, 0], ["Te", "3b", 0, 0, 0.5]]}}, "notes_on_the_results": {"notes": ["Through its 3 Te, In shares edges with 3 In, and corners with 9 In (In–Te–In 89 to 180°). That count leaves out Bi.", "The InBi in the mixture lies 13 meV per atom below a measured form, which is in space group P4/nmm (COD 9008957).", "No lower state came from starting with parallel or opposed spins."]}, "run_times": {"relaxation_and_ground_state": ["The learned potential PET-MAD, first guess at the structure, which DFT may not use (4 atoms): 22 s on 4 vCPUs (AMD EPYC).", "r²SCAN+rVV10 single point, 7 runs: from 5 s (4 atoms, 256 k-points, light settings) to 13 s (8 atoms, 128 k-points, spin-polarised, light settings) on 4 vCPUs, summing to 67 s.", "r²SCAN+rVV10 relaxation, 2 runs (4 atoms, 6 steps): 11 s (392 k-points) and 67 s (2,025 k-points) on 4 vCPUs (Intel Xeon).", "r²SCAN+rVV10 single point with band energies (4 atoms, 392 k-points, bands at 180 k-points): 21 s on 4 vCPUs (Intel Xeon Platinum 8124M).", "r²SCAN+rVV10 single point with density of states (4 atoms, 1,323 k-points): 6 s on 16 vCPUs (AMD EPYC).", "r²SCAN+rVV10+SOC single point with density of states (4 atoms, 1,323 k-points): 30 s on 4 vCPUs (AMD EPYC 9R45).", "Together these used 16 vCPU-minutes."]}}